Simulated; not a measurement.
{"formula": "LiBaGe2", "space_group": "Pnma", "property": "plasma frequency and Fermi velocity", "method": {"name": "r²SCAN", "program": "The DFT code and BoltzTraP2 26.3.1", "known_error": "In our tests on 28 metals, its plasma frequencies missed the measured ones by 13% in the median and were mostly too high, most of all in the magnets Fe and FeSn, at 1.7 and 2.6 times the measured."}, "notes": ["BoltzTraP2 interpolated the bands from 625 irreducible k-points. The sums over the Fermi surface are at 300 K, without spin–orbit coupling. The plasma frequency is Drude's, unscreened. All electrons are taken to have one mean free path λ, which isn't calculated. Correlations that make electrons heavier are left out."], "structure": {"cell": {"a": 7.424, "b": 4.649, "c": 11.908}, "sites": [["Li", "4c", 0.1153, 0.25, 0.0636], ["Ba", "4c", 0.134, 0.25, 0.36], ["Ge", "4c", 0.0348, 0.25, 0.8393], ["Ge", "4c", 0.2021, 0.25, 0.6537]], "relaxed_in": "r²SCAN", "starting_structure": "a calculated one from the Materials Project"}, "values": {"plasma_frequency_eV": 2.88, "rms_fermi_velocity_1e5_m_per_s": 6.24, "resistivity_times_mean_free_path_1e-16_ohm_m2": 38.9, "lowest_plasma_frequency_eV": 0.87, "highest_plasma_frequency_eV": 3.6, "resistivity_times_mean_free_path_along_best_axis_1e-16_ohm_m2": 24.0, "resistivity_times_mean_free_path_along_worst_axis_1e-16_ohm_m2": 354}, "ground_state": {"method": "r²SCAN", "program": "dft", "energy_above_hull_meV_per_atom": 0, "magnetic_order": "none"}, "notes_on_the_results": {"notes": ["The plasma frequency is 3.60 eV along a, 3.35 along b and 0.87 along c, with a root mean square of 2.88. On their own k-mesh, these sums have 0.21 states per eV and atom at the Fermi level.", "The resistivity times λ is 24.0 × 10⁻¹⁶ Ω m² along a, 30.6 along b and 354 along c, with a harmonic mean of 38.9."]}, "run_times": {"this_property": ["r²SCAN single point with band energies, 7 runs (16 atoms, 112 k-points): from 12 s (bands at 42 k-points) to 68 s (bands at 625 k-points) on 16 vCPUs (AMD EPYC), summing to 4.0 min.", "BoltzTraP2, band interpolation and Boltzmann transport, 4 runs (16 atoms, 4 bands): from 2 s (245 irreducible k-points) to 3 s (625 irreducible k-points) on 4 vCPUs (Intel Xeon), summing to 11 s.", "Together these used 66 vCPU-minutes."]}}